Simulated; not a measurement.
{"formula": "Mo3Te4", "space_group": "R-3", "property": "electron–phonon coupling and superconductivity", "method": {"name": "An attempt at harmonic phonons and their coupling to the electrons by linear response in PBEsol, with spin–orbit coupling, and then at the isotropic Eliashberg equations, with an assumed μ* of 0.13, the conventional value (arXiv:cond-mat/9604124), which we take at the phonons' root mean square energy", "program": "dft"}, "notes": ["The second relaxation has no spin–orbit coupling.", "It's in PBEsol since we don't run r²SCAN's linear response with spin–orbit coupling."], "caution": "Some of these results are doubtful; see the notes after them.", "structure": {"cell": {"a": 10.367, "c": 11.922}, "sites": [["Mo", "18f", 0.0132, 0.155, 0.4049], ["Te", "6c", 0, 0, 0.2149], ["Te", "18f", 0.0091, 0.371, 0.2536]], "relaxed_in": "r²SCAN", "starting_structure": "a measured one from the Crystallography Open Database"}, "values": {"electron_phonon_coupling_lambda": null, "superconducting_temperature_K": null}, "ground_state": {"method": "r²SCAN", "program": "dft", "energy_above_hull_meV_per_atom": 0, "magnetic_order": "none"}, "notes_on_the_results": {"notes": ["No value is given. It is a semimetal or a poor metal, with a plasma energy of 0.9 eV in PBEsol, whose few carriers depend too much on the functional and the mesh.", "The run's numbers follow all the same. They may be far off.", "The DFT code relaxed the crystal again in PBEsol, where its volume is 6.4% smaller. Linear response gave its harmonic phonons and their coupling to the electrons, with spin–orbit coupling, on a mesh that stands for a supercell 12 Å wide. The electrons' smearing of 0.4 eV, with which the phonons were calculated, can hide a weak charge-density wave. For the sums over the Fermi surface, the phonons and their coupling were interpolated onto a much denser mesh.", "Coupling: λ = 0.39, with 0.37 states per eV per atom at PBEsol's Fermi level. The phonons that couple have a logarithmic mean of 12.8 meV and a root mean square of 17.1 meV, so λ⟨ω²⟩ = 114 meV². That product goes inversely as the mass of the atoms that move, so it weighs light atoms most, and compares the strength of scattering only between crystals of like masses. The highest phonon is 33.7 meV.", "Phonons under 12.3 meV give half of λ. By wavevector, the 41% of the zone that couples most strongly gives half. The three lowest of the 42 branches give 12%. By the atoms that move, Mo gives 0.14 and Te gives 0.25.", "Transition: the isotropic Eliashberg equations give 0.18 K with an assumed repulsion of μ* = 0.13 at the phonons' root mean square energy, 0.45 K with 0.10 and none down to 0.1 K with 0.16. McMillan's formula gives 0.22 K, and Allen and Dynes's 0.22 K.", "The anisotropic equations, which let the gap vary over the Fermi surface as it can in a clean crystal, and follow the density of states away from the Fermi level, give 0.15 K. At a quarter of that temperature, the middle 90% of the states at the Fermi level have gaps of 0.019 to 0.027 meV, a spread of 32% of their mean. With a transition under 1 K, that spread is unsure, and isn't among the values.", "The coupling makes the electrons 1 + λ = 1.39 times as heavy, and with that their heat capacity over the temperature is γ = 8.52 mJ/(mol K²) per formula unit. The bands alone give a plasma energy of E = 0.9 eV and a Fermi speed of v = 0.15 × 10⁶ m/s, in the mean over directions. Without defects, the London penetration depth is then ħc√(1 + λ)/E = 246 nm. Mitrović's fit gives a superconducting gap of Δ = 0.0273 meV for the isotropic transition, and so a coherence length of ħv/(πΔ(1 + λ)) = 834 nm.", "With an eighth of the points on the mesh for the Fermi surface, λ comes out 4% higher, and the transition within 0.1 K. The full mesh's density of states is within 3% of the converged one. The phonons' own mesh wasn't refined. At q = (0, 1, 0.5) and q = (0.5, 0, 0.5) in the reciprocal axes of the cell that is given, where a distortion would double the primitive cell, the phonons are merely interpolated, so an instability there could be missed.", "The remaining notes are on the crystal's structure and ground state.", "Its volume ends 6% larger than in the measured structure from which it began, which is beyond the usual error."], "on_the_method": {"known_error": "In our tests on 11 heavy superconductors it gave 0.4 to 3.4 times the measured transition temperatures, and typically 0.8 times. Those runs had passed the checks that this one failed."}}, "run_times": {"this_property": ["PBEsol single point, 2 runs (14 atoms): 5 s (32 k-points) and 33 s (250 k-points) on 4 vCPUs (Intel Xeon).", "PBEsol relaxation (14 atoms, 112 k-points, 7 steps): 13 s on 16 vCPUs (Intel Xeon).", "PBEsol+SOC DFPT electron–phonon coupling with its ground state, Boltzmann resistivity and Eliashberg equations (14 atoms, 108 k-points, 4-point q-mesh, 2,048-point fine k- and q-mesh): 3.9 h on 60 vCPUs (Intel Xeon).", "Together these used 232 vCPU-hours."]}}